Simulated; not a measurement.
{"formula": "K4Er(P3O9)2Cl·3H2O", "space_group": "P6_3/m", "property": "band gap", "method": {"name": "HSE06, without phonons or spin–orbit coupling", "program": "our DFT code"}, "notes": ["Real 4f levels can lie within the gap, and absorb light below it.", "The remaining notes are on the crystal's structure and ground state.", "Er is calculated as trivalent, with its 4f electrons held in the core, so their moment and levels are left out. Its PAW file is pslibrary's, regenerated with an added f projector that was set by agreement with VASP."], "structure": {"cell": {"a": 9.869, "c": 12.129}, "sites": [["K", "2b", 0, 0, 0], ["K", "6h", 0.3273, 0.0506, 0.25], ["Er", "2c", "1/3", "2/3", 0.25], ["H", "12i", 0.0233, 0.6343, 0.1857], ["P", "12i", 0.197, 0.481, 0.5086], ["O", "6h", 0.0554, 0.5978, 0.25], ["O", "12i", 0.0954, 0.3406, 0.5748], ["O", "12i", 0.1713, 0.6237, 0.5493], ["O", "12i", 0.1922, 0.4771, 0.1145], ["Cl", "2a", 0, 0, 0.25]], "relaxed_in": "r²SCAN", "starting_structure": "a calculated one from the Materials Project"}, "values": {"band_gap_eV": 6.49, "gap_type": "direct", "valence_top_at": "Γ", "conduction_bottom_at": "Γ", "least_direct_gap_eV": 6.49}, "ground_state": {"method": "r²SCAN", "program": "our DFT code", "energy_above_hull_meV_per_atom": 23, "band_gap_eV": 5.6, "magnetic_order_without_4f_moments": "none"}, "notes_on_the_results": {"notes": ["The valence bands are as high at K, to within 0.01 eV."], "on_the_method": {"known_error": "In our tests on 19 crystals other than halides to which it gave over 6 eV, HSE06 missed the measured gap, mostly an edge of absorption, by 0.65 eV on average, and was usually too narrow."}}, "run_times": {"this_property": ["Our DFT code, HSE06 single point with band energies (78 atoms, 2×2×2 k-mesh, bands at 2 k-points): 5.1 min on 32 vCPUs (AMD EPYC)."]}}